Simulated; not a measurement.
{"formula": "C14H24O2", "space_group": "P2_1", "property": "spin–orbit splittings at the band edges", "method": {"name": "r²SCAN with spin–orbit coupling", "program": "dft", "known_error": "In our tests on 11 semiconductors with no atom heavier than tellurium, r²SCAN's split-off energies were typically 5% under the measured ones (in Carrier and Wei, arXiv:cond-mat/0403409), while its gaps are usually too narrow, and its spin splittings have had only one test against measurement (Sakano et al., arXiv:1205.3005)."}, "notes": ["The bands, and so the gap, were made self-consistent with spin–orbit coupling, with no atom moved.", "Coordinates of k are in the reciprocal axes of the conventional cell.", "The remaining notes are on the crystal's structure and ground state.", "In a crystal of molecules, the gap in r²SCAN+rVV10 was typically 35 to 45% narrower than by G₀W₀ in our tests."], "structure": {"cell": {"a": 6.375, "b": 9.181, "c": 10.154, "beta": 97.7}, "sites": [["C", "2a", 0.0507, 0, 0.0946], ["C", "2a", 0.1197, 0.9483, 0.2335], ["C", "2a", 0.1825, 0.7548, 0.6126], ["C", "2a", 0.1869, 0.108, 0.6439], ["C", "2a", 0.1838, 0.899, 0.8908], ["C", "2a", 0.2186, 0.0107, 0.0041], ["C", "2a", 0.2241, 0.1648, 0.9466], ["C", "2a", 0.3654, 0.9111, 0.8072], ["C", "2a", 0.3785, 0.0649, 0.7445], ["C", "2a", 0.3804, 0.781, 0.712], ["C", "2a", 0.3997, 0.1764, 0.8592], ["C", "2a", 0.4061, 0.4481, 0.4223], ["C", "2a", 0.4198, 0.5711, 0.3227], ["C", "2a", 0.4218, 0.3008, 0.3561], ["H", "2a", -0.0119, 0.9454, 0.2917], ["H", "2a", 0.0295, 0.9188, 0.8319], ["H", "2a", 0.0362, 0.087, 0.6801], ["H", "2a", 0.0412, 0.7483, 0.6625], ["H", "2a", 0.0692, 0.1885, 0.8903], ["H", "2a", 0.1556, 0.8393, 0.5368], ["H", "2a", 0.1905, 0.84, 0.2299], ["H", "2a", 0.1943, 0.2249, 0.6239], ["H", "2a", 0.179, 0.7894, 0.9324], ["H", "2a", 0.183, 0.0526, 0.5488], ["H", "2a", 0.1999, 0.6512, 0.5627], ["H", "2a", 0.2473, 0.0193, 0.279], ["H", "2a", 0.2506, 0.2443, 0.0272], ["H", "2a", 0.2557, 0.4541, 0.4629], ["H", "2a", 0.2837, 0.5629, 0.2442], ["H", "2a", 0.2866, 0.2883, 0.2778], ["H", "2a", 0.304, 0.6187, 0.8296], ["H", "2a", 0.3718, 0.9885, 0.0628], ["H", "2a", 0.4027, 0.2868, 0.8178], ["H", "2a", 0.4091, 0.6776, 0.3701], ["H", "2a", 0.4128, 0.2116, 0.4265], ["H", "2a", 0.4482, 0.6589, 0.0786], ["H", "2a", 0.4704, 0.9595, 0.4921], ["H", "2a", 0.5117, 0.9019, 0.8778], ["O", "2a", 0.1328, 0.5347, 0.9437], ["O", "2a", 0.4253, 0.6504, 0.7881]], "relaxed_in": "r²SCAN+rVV10", "starting_structure": "a measured one from the Crystallography Open Database"}, "values": {"r²SCAN_gap_without_the_coupling_eV": 4.24, "r²SCAN_gap_with_the_coupling_eV": 4.24, "valence_top_at": "near k = (0.29, 0, 0)", "conduction_bottom_at": "near k = (0.5, 0.08, −0.5)", "valence_spin_splitting_meV": 1, "conduction_spin_splitting_meV": 0, "conduction_spin_splitting_coefficient_α_eV_Å": "under 0.05"}, "ground_state": {"method": "r²SCAN+rVV10", "program": "dft", "energy_above_hull_meV_per_atom": 81, "magnetic_order": "none"}, "notes_on_the_results": {"notes": ["Without the coupling, neither edge is a threefold level that lies clear of the other bands, so no split-off energy is given.", "Spins at the valence edge: the band's two branches lie 1.0 meV apart. The edge is a valley away from the k-points at which time reversal makes them meet, so it has no linear coefficient.", "Spins at the conduction edge: the band's two branches lie within 1 meV of each other. Near the zone-boundary point k = (0.5, 0, −0.5) they have no splitting that is linear in k, or one with a coefficient under 0.05 eV Å.", "The remaining notes are on the crystal's structure and ground state.", "Its volume ends 6% smaller than in the measured structure from which it began. The calculation leaves out thermal and zero-point expansion."]}, "run_times": {"this_property": ["r²SCAN single point, 2 runs (80 atoms): 11 s (16 k-points) and 19 s (60 k-points) on 16 vCPUs (Intel Xeon).", "r²SCAN single point with band energies, 2 runs (80 atoms, 16 k-points): 26 s (bands at 30 k-points) and 46 s (bands at 70 k-points) on 16 vCPUs (Intel Xeon).", "r²SCAN+SOC single point with band energies (80 atoms, 16 k-points, with a search for the band edges over many further k-points): 4.7 min on 16 vCPUs (Intel Xeon).", "Together these used 1.7 vCPU-hours."]}}